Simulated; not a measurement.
{"formula": "V2Mn2Fe2GeSi", "space_group": "P-4m2", "property": "Mössbauer parameters", "of": {"nucleus": "57Fe"}, "method": {"name": "r²SCAN", "program": "dft", "known_error": "In our tests its isomer shifts missed 37 measured ones by 0.07 mm/s on average, and its splittings were typically a quarter off, but far more in FeSi, FeP and FeSe and where d orbitals are nearly degenerate."}, "notes": ["The parameters are for atoms at rest. Velocities are for the γ ray of 14.41 keV. The splitting has the sign of eQVzz, for the excited level's tabulated quadrupole moment Q of +160 mb (Stone, IAEA, INDC(NDS)-0833, 2021).", "The isomer shift is against α-iron, at room temperature, from the density at the nucleus by a straight line that is fitted to the measured shifts of 37 sites.", "The remaining notes are on the crystal's structure and ground state.", "r²SCAN puts the magnetic metals Cr, Fe and Co too low in energy beside many of their compounds, so one that has been made can seem unstable, most of all where that element is among its competing phases."], "caution": "The crystal's structure or ground state is in some doubt; see the notes after the results.", "structure": {"cell": {"a": 3.978, "c": 5.632}, "sites": [["V", "1a", 0, 0, 0], ["V", "1c", 0.5, 0.5, 0.5], ["Mn", "2g", 0, 0.5, 0.2538], ["Fe", "2g", 0, 0.5, 0.7457], ["Ge", "1b", 0.5, 0.5, 0], ["Si", "1d", 0, 0, 0.5]], "relaxed_in": "r²SCAN", "starting_structure": "a calculated one from the Open Quantum Materials Database"}, "values": {"sites": {"Fe": {"isomer_shift_mm_per_s": 0.11, "quadrupole_splitting_mm_per_s": -0.03, "Vzz_1e21_V_per_m2": -0.187, "asymmetry": 0.46, "Vzz_axis": "at right angles to c"}}}, "ground_state": {"method": "r²SCAN", "program": "dft", "energy_above_hull_meV_per_atom": 52, "magnetic_order": "none"}, "notes_on_the_results": {"notes": ["By Löwdin's projections, Fe's d orbitals hold 7.07 electrons, and dxy + dx²−y² − (dxz + dyz)/2 − dz² is +0.01, with z along the axis of Vzz. These counts move charge from anions to cations, so they compare only between sites with like neighbours, and to about 0.03 electron. A positive imbalance makes Vzz more positive, but uneven p orbitals, which aren't counted, often outweigh it.", "The remaining notes are on the crystal's structure and ground state.", "The ground state's bands, in r²SCAN, touch or overlap only slightly, and that functional can close a real gap."]}, "run_times": {"this_property": ["r²SCAN single point with electric field gradients (8 atoms, 4,500 k-points): 28 s on 16 vCPUs (AMD EPYC).", "r²SCAN single point with electric field gradients (8 atoms, 2,048 k-points): 52 s on 4 vCPUs (AMD EPYC).", "r²SCAN single point (8 atoms, 972 k-points): 29 s on 4 vCPUs (AMD EPYC).", "Together these used 13 vCPU-minutes."]}}